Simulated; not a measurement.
{"formula": "SrNiCuZn", "space_group": "R3m", "property": "relaxed structure and formation energy", "method": {"name": "r²SCAN", "program": "dft", "known_error": "On alloys and other crystals with few anions or none in our tests, it missed measured formation enthalpies by 0.05 eV per atom and volumes by 1.5% on average. Its competing phases and elements may have used any of our builds. Put on one zero, their energies agreed within 0.13 meV per atom in nine of ten, but about one magnetic run in fifty ended in another state."}, "notes": ["A learned potential took the relaxation's first steps, and DFT finished it. No distortion of lower symmetry was looked for, except any that an order of spins or orbitals brings, so the crystal may be unstable against one.", "The hull is built from a list of measured and predicted phases of these elements, in the same method. Most of those were relaxed by a learned potential and then loosely by DFT, which in a few left the potential's cell as it was.", "In our tests the cohesive energies of 22 transition metals missed by 0.4 eV per atom on average, and a compound carries its elements' errors in proportion.", "The states at the Fermi level are averaged over about 0.1 eV.", "Our list of phases has no other structure of this formula, so none was compared."], "structure": {"cell": {"a": 4.187, "c": 15.707}, "sites": [["Sr", "3a", 0, 0, 0], ["Ni", "3a", 0, 0, 0.1866], ["Cu", "3a", 0, 0, 0.8127], ["Zn", "3a", 0, 0, 0.5057]], "relaxed_in": "r²SCAN", "before_relaxation": {"source": "a calculated one from the Open Quantum Materials Database", "space_group": "R3m", "cell": {"a": 4.211, "c": 15.608}, "sites": [["Sr", "3a", 0, 0, 0], ["Ni", "3a", 0, 0, 0.1893], ["Cu", "3a", 0, 0, 0.8096], ["Zn", "3a", 0, 0, 0.5037]]}}, "values": {"formation_energy_eV_per_atom": -0.166, "energy_above_hull_meV_per_atom": 1, "cohesive_energy_eV_per_atom": 3.12, "band_gap_eV": 0.0, "states_at_fermi_level_per_eV_per_atom": 0.45, "unenhanced_sommerfeld_coefficient_mJ_per_K2_per_mol_of_atoms": 1.06, "density_g_per_cm3": 5.75, "volume_Å3_per_atom": 19.87, "magnetic_order": "none", "dimensions_of_bonding": 3, "is_polar": true, "nearest_neighbours_Å": {"Ni–Zn": 2.43, "Cu–Zn": 2.45, "Sr–Ni": 2.93}, "neighbours": {"Sr": "4 Ni (1 at 2.93 and 3 at 3.34 Å), 4 Cu (1 at 2.94 and 3 at 3.33 Å) and 6 Zn (3 at 3.50 and 3 at 3.63 Å)", "Ni": "3 Zn at 2.43 Å, 3 Cu at 2.50 Å and 4 Sr (1 at 2.93 and 3 at 3.34 Å)", "Cu": "3 Zn at 2.45 Å, 3 Ni at 2.50 Å and 4 Sr (1 at 2.94 and 3 at 3.33 Å)", "Zn": "3 Ni at 2.43 Å, 3 Cu at 2.45 Å and 6 Sr (3 at 3.50 and 3 at 3.63 Å) [distorted icosahedron]"}, "lowest_mixture_of_other_formulas": [{"formula": "SrNi2Zn3", "space_group": "Cmcm", "share_of_atoms": 0.375, "formation_energy_eV_per_atom": -0.267, "structure_is_from": "OQMD"}, {"formula": "SrCu3", "space_group": "R-3m", "share_of_atoms": 0.25, "formation_energy_eV_per_atom": -0.062, "structure_is_from": "OQMD"}, {"formula": "SrNi2Zn", "space_group": "R-3m", "share_of_atoms": 0.25, "formation_energy_eV_per_atom": -0.17, "structure_is_from": "OQMD"}, {"formula": "SrCu", "space_group": "P6_3/mmc", "share_of_atoms": 0.125, "formation_energy_eV_per_atom": -0.076, "structure_is_from": "the Materials Project"}], "energy_above_that_mixture_meV_per_atom": 1}, "notes_on_the_results": {"notes": ["The formation energy is relative to fcc Sr (ferromagnetic in r²SCAN, unlike the real metal; the moments lower that metal by about 8 meV per Sr atom), ferromagnetic fcc Ni, fcc Cu and hcp Zn.", "No lower state came from starting with parallel or opposed spins."]}, "run_times": {"relaxation_and_ground_state": ["The learned potential PET-OMat, first guess at the structure, which DFT may not use (4 atoms): 7 s on 4 vCPUs (Intel Xeon).", "r²SCAN single point, 7 runs: from 8 s (4 atoms, 784 k-points, light settings) to 26 s (8 atoms, 392 k-points, spin-polarised, light settings) on 4 vCPUs, summing to 92 s.", "r²SCAN single point, 2 runs (8 atoms, spin-polarised, light settings): 14 s (392 k-points) and 30 s (250 k-points) on 16 vCPUs.", "r²SCAN relaxation (4 atoms, 675 k-points, 5 steps): 14 s on 4 vCPUs (AMD EPYC).", "r²SCAN relaxation (4 atoms, 2,560 k-points, 4 steps): 19 s on 16 vCPUs (Intel Xeon).", "r²SCAN single point with band energies (4 atoms, 675 k-points, bands at 264 k-points): 16 s on 4 vCPUs (AMD EPYC).", "Together these used 25 vCPU-minutes."]}}